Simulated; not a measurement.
{"film": "amorphous Ga–Zn oxide (Ga:Zn = 2:1)", "defect": "one added H", "series": "Added H atoms in amorphous Ga–Zn oxide (Ga:Zn = 2:1), from site to site", "method": "Plane-wave PAW DFT in our DFT code, at the one k-point (¼, ¼, ¼) and at the film's own fixed lattice. r²SCAN found the structures, with the middle of a smooth cutoff at 330 eV in the searches and then at 540 eV. HSE06, DD-PBE0 and HISS are single points at those structures, at 510 eV. DD-PBE0 has 1/ε∞ = 0.313 of exact exchange, by the film's calculated ε∞, and HISS is a double range-separated hybrid. An even number of electrons was relaxed without spin, and then tested for a lower magnetic state in r²SCAN, but in the hybrids only at saddles with a narrow gap. \"HSE06, relaxed\" is no single point, but has each structure converged again in HSE06. At each charge DFT relaxed starting structures about the site, and for a full shell that stayed there a learned potential proposed more. The lowest form at the site was taken, which needn't be the lowest in the cell. Where hops were searched, it then settled, step by step, into any lower minimum that it reaches with its electrons kept, either over less than 0.2 eV or, if that minimum is no hop away, by a way no higher than its lowest hop. Values are for the settled form unless they say otherwise. H was searched throughout one sphere, of radius 3.5 Å about an O, so its forms lie at different places. At +1 it's a hydroxyl. At −1 it was searched as H⁻ on metal, and separately as a hydroxyl beside two electrons that metals trap within 4.2 Å of the H, and a level takes the lower of those in each method unless it says otherwise. That second search mostly began by drawing two metals together as the O between them made way. It had no learned potential, hops or settling, so how fast its form arises is unknown, and charge 0 wasn't started from it. A formation energy has the Fermi level at the conduction edge, counts O from ½O₂ and H from ½H₂ at rest, and has Kumagai and Oba's correction for a charge's images. A level (q/q′) is the Fermi level at which those charges tie. Levels are counted from the same method's conduction edge in the perfect cell, with its atoms at rest, so a negative one is in the gap and a positive one in the band. That edge is at Γ, from a 2×2×2 mesh. Electrons that spread over more than a quarter of the atoms are the band's, and give no value. Atoms' shares and charges, lengths and harmonic wavenumbers are r²SCAN's. A free energy adds the ideal gas and three modes for each atom that comes or goes, and no other change in the film's vibrations or edges. To see whether the glass itself had relaxed, each full shell's form was undone, with any missing O put back in the best of up to 25 holes. A form one hop away wasn't, and may include such a gain. It's the end of one of the lowest few hops, and others may end lower. In, Ga and Zn count as bonded to O within 2.65, 2.35 and 2.5 Å, and to H within 2.45, 2.2 and 2.25. A bond to O is broken or made if it passes that by 0.15 Å on both sides. Coordinates are in Å from the O, the vacant site, the H or the middle of two H.", "film's_making": "The film is modelled by 8 cubic, periodic and stoichiometric cells of 168 atoms, with no surface and no hydrogen of their own. A learned potential cooled each from a melt, at 10 K/ps from 1,900 to 700 K, at no pressure. r²SCAN relaxed the cells to zero pressure, though a cube keeps a shear stress of about 1 GPa, and aged them: it put a vacancy (neutral, and +2) or a proton at each O, or a hydride beside each metal atom, relaxed, undid that and relaxed again, and kept any form that was over 0.04 eV lower with no O–O or metal–metal bond. A wider search can still find lower ones. A sputtered or ALD film isn't made so, and its structure may differ.", "known_errors": "At 34 sites r²SCAN's search was repeated with twice the effort and another seed. Of their 60 forms, 49 kept their energy within 0.05 eV. Seven came out lower, by up to 0.4 eV (about 30% of r²SCAN's gap), and four higher, by up to 0.75. Forms in five compositions were relaxed again in cells eight times as large, in r²SCAN at the lower cutoff and with no new search. Some bare vacancies then gave their electrons to the band, and fell by 0.4 to 1.5 eV (30% of r²SCAN's gap or more), so the small cell can hold forms that a film wouldn't. They were all three neutral ones whose filled level lay within 0.3 eV of the conduction edge, three of 13 from there to 0.7, and seven of nine at +1 within 0.6, but none of 13 deeper forms. With electrons kept at the defect, 39 levels moved by 0.05 eV (root mean square; 4% of that gap), and 81 formation energies by 0.06, but 20 others, in which more than five atoms move over 0.5 Å, by 0.18 (15%). At the same structures, 16 r²SCAN levels differed in VASP by 0.04 eV, and 40 formation energies by 0.07 (root mean squares; 3 and 5% of the gap). From each method's conduction edge, 29 levels lay on average 0.57 eV higher in r²SCAN than in the RPA with G₀W₀'s edge, and 0.40 higher in HSE06 (19 and 14% of G₀W₀'s gap). DD-PBE0's and HISS's differed from the RPA's by 2 and 5% of it (root mean squares), though their gaps are 17% wider. Those tests were made before the hydroxyl was searched at −1. With about twice the starts its energy stayed within 0.05 eV at 17 of 24 sites, fell at six, by up to 0.3 eV (about 25% of r²SCAN's gap), and rose at one, by 0.4. A site then also starts from the whole cell's other minima, which lowered about one in eight, by a median of 0.3 eV and up to 1.2. Others may be missed by as much. In cells eight times as large, 20 forms with two electrons trapped beside one H were relaxed again too. Five of the nine whose filled level lay over r²SCAN's conduction edge or within 0.3 eV of it gave them to the band, but none of 11 deeper ones. With their electrons kept, their levels moved by 0.05 eV (root mean square; 3% of r²SCAN's gap). With the hydroxyl, 13 r²SCAN levels differed in VASP by 0.02 eV (2% of the gap), and 11 lay on average 0.57 eV over the RPA's, HSE06's 0.36 over, DD-PBE0's 0.04 under and HISS's 0.06 over (19, 12, 1 and 2% of G₀W₀'s gap). The correction for images puts its whole charge at the H, which by a model of two point charges lowers its level by about 0.02 eV.", "lab_check": "We found no measured thermodynamic level or formation energy of this defect in an amorphous film, so those and their trends with composition are unchecked. r²SCAN and HSE06 make H a shallow donor in crystalline ZnO, In₂O₃ and β-Ga₂O₃, as H or muonium is observed to be, while DD-PBE0 and HISS put its (+1/−1) level 0.3 eV under β-Ga₂O₃'s conduction edge. In dense amorphous InGaZnO₄ each method makes the lowest H⁺ stabler than the lowest H⁻ up to the conduction edge, in all eight cells, and in HSE06 no neutral atom was stable at any of 58 sites, as measured carriers and muons imply. A hydroxyl beside two trapped electrons, which was searched after that check, is stabler than the cell's lowest H⁺ at the edge in one of them in DD-PBE0 and HISS, and in none in r²SCAN or HSE06. With no bar set, H⁻'s filled level there (at the 50 or so sites where it stood out from the valence band) was on average 27% shallower in HSE06 than a measured state that grows with H but may be OH's, and 3 to 6% deeper in HISS and DD-PBE0. Five of hydrogen's harmonic wavenumbers in crystalline ZnO and In₂O₃ were 5.3% from measured ones in r²SCAN (root mean square, with the stretches' anharmonicity taken out), which just misses our bar of 5%. HSE06's gap of amorphous InGaZnO₄ is 21% under measured ones, and DD-PBE0's and HISS's are 8 to 9% over.", "cell": {"atoms": "Ga48 Zn24 O96", "side_Å": 12.94, "film's_density_g/cm³": 5.08}, "site": "cell 8, site 77, an O that was chosen at random, apart from its cell's others", "cell's_gap_eV": {"r²SCAN": 2.05, "HSE06": 3.3, "DD-PBE0": 4.65, "HISS": 4.25, "HSE06, relaxed": 3.33}, "calculated_static_permittivity_in_the_correction": 10.4, "charges": [{"charge": "+1", "starting_structures": "55, of which 11 went to another place or bonding", "hydrogen_is": "a hydroxyl", "hydrogen": [{"nearest_O_Å": 0.968, "next_O_Å": 1.91, "between_those_O_Å": 2.69, "nearest_O's_metals": "Ga at 1.89 Å (5 O), Zn at 1.95 Å (4 O)", "Bader_charge_e": 0.61}], "from_the_chosen_site_Å": 3.11, "film's_change": {"furthest_move": "Zn by 1.52 Å", "move_over_0.5_Å": "2 Zn", "bonds_broken": "2 Zn–O", "bonds_made": "4 Zn–O"}, "atoms_within_3.5_Å_xyz": "H 0.00 0.00 0.00; O 0.15 0.68 0.68; O 1.10 -1.04 -1.16; O -2.04 -0.99 -0.58; Zn 1.49 1.88 -0.05; Ga -1.15 0.68 2.05; Ga 2.31 -1.11 0.31; Zn -0.67 -1.90 -1.63; Ga -2.49 0.79 -0.97; O 1.25 -2.08 1.51; O -2.41 1.56 0.71; O -1.45 1.31 -2.41; O 3.03 0.61 0.31; O 1.66 2.10 -1.97; O 0.14 0.01 3.35; O -2.41 -0.67 2.30", "H's_wavenumbers_cm⁻¹": [3656, 925, 589], "formation_energy_eV": {"r²SCAN": -0.33, "HSE06": -0.06, "DD-PBE0": 0.51, "HISS": 0.38, "HSE06, relaxed": -0.03}, "of_which_the_images'_correction_in_r²SCAN_eV": 0.12, "to_add_for_a_free_energy_eV": {"for its H, against 0.05 bar of H₂": {"100 °C": 0.44}}}, {"charge": "0", "searched_without": "any start from the hydroxyl beside trapped electrons, which with one electron may be a form too, and the lowest", "starting_structures": "2, of which 1 trapped their charge elsewhere in the film and 1 gave electrons to the conduction band", "no_form": "r²SCAN found none here, and the hybrids weren't tried."}, {"charge": "−1", "searched_as": "H⁻ on metal", "starting_structures": "45, of which 6 went to another place or bonding", "hydrogen_is": "H on metal", "hydrogen": [{"nearest_O_Å": 2.651, "its_metals": "Zn at 1.72 Å (3 O), Zn at 1.73 Å (3 O)", "Bader_charge_e": -0.46}], "from_the_chosen_site_Å": 1.02, "film's_change": {"furthest_move": "O by 1.70 Å", "move_over_0.5_Å": "3 O, 3 Zn and 1 Ga", "bonds_broken": "1 Ga–O and 2 Zn–O", "bonds_made": "1 Ga–O and 2 Zn–O"}, "atoms_within_3.5_Å_xyz": "H 0.00 0.00 0.00; Zn 1.22 0.86 -0.85; Zn 0.29 -0.87 1.47; Ga -1.60 1.31 -1.40; O -2.29 1.28 0.38; O 2.35 1.53 0.54; O -1.51 -1.47 1.92; O -1.80 -0.30 -2.22; O 0.05 2.13 -1.93; O 2.30 -0.57 -1.67; O 2.05 -1.65 1.28; Ga -2.47 0.11 1.88; O 0.77 0.08 3.09; Ga 2.65 -1.89 -0.41; O -1.34 -2.92 -1.13; Zn 2.14 1.22 2.47", "H's_wavenumbers_cm⁻¹": [1403, 1016, 589], "highest_filled_Kohn–Sham_level_with_over_8%_on_H,_where_near_or_over_the_valence_edge_eV": {"HSE06": -3.07, "DD-PBE0": -4.4, "HISS": -3.99, "HSE06, relaxed": -3.08}, "formation_energy_eV": {"r²SCAN": 0.46, "HSE06": 0.26, "DD-PBE0": -0.31, "HISS": -0.06, "HSE06, relaxed": 0.24}, "of_which_the_images'_correction_in_r²SCAN_eV": 0.15}, {"charge": "−1", "searched_as": "a hydroxyl beside two trapped electrons", "starting_structures": "85, of which 6 gave electrons to the conduction band, 14 went to another place or bonding and 2 trapped their charge elsewhere in the film", "hydrogen_is": "a hydroxyl", "hydrogen": [{"nearest_O_Å": 0.968, "next_O_Å": 2.49, "between_those_O_Å": 3.22, "nearest_O's_metals": "Ga at 1.89 Å (4 O), Zn at 2.07 Å (4 O)", "Bader_charge_e": 0.59}], "trapped_electrons": {"of_the_highest_filled_level": "Zn with 2 O has 30% (and gains 0.73 e), Zn with 3 O has 21% (and gains 0.43 e)", "closest_of_those_metals": "Zn–Zn at 2.38 Å, against 4.81 in the perfect film"}, "from_the_chosen_site_Å": 2.4, "film's_change": {"furthest_move": "Zn by 1.80 Å", "move_over_0.5_Å": "4 Zn", "bonds_broken": "3 Zn–O", "bonds_made": "2 Zn–O"}, "atoms_within_3.5_Å_xyz": "H 0.00 0.00 0.00; O 0.87 -0.24 0.35; Ga 2.23 1.00 -0.04; O -2.21 -1.14 0.08; Zn 0.75 -0.52 2.40; O -1.22 0.37 -2.38; Zn 0.56 -0.47 -2.65; O 1.29 2.54 -0.18; Zn -1.10 -2.67 1.18; Ga -2.66 -0.63 -1.65; O -0.73 -1.62 2.77; Zn 0.53 2.76 1.74; O 0.62 -2.46 -2.19; O 0.84 1.28 3.13", "H's_wavenumbers_cm⁻¹": [3711, 857, 613], "trapped_electrons'_Kohn–Sham_level_eV": {"r²SCAN": -0.69, "HSE06": -1.31, "DD-PBE0": -2.42, "HISS": -1.77, "HSE06, relaxed": -1.33}, "formation_energy_eV": {"r²SCAN": 0.62, "HSE06": 0.46, "DD-PBE0": 0.03, "HISS": 0.45, "HSE06, relaxed": 0.44}, "of_which_the_images'_correction_in_r²SCAN_eV": 0.1, "to_add_for_a_free_energy_eV": {"for its H, against 0.05 bar of H₂": {"100 °C": 0.44}}, "relaxed_at_+1,_in_r²SCAN_at_the_lower_cutoff": {"over_the_form_given_at_+1_eV": 0.67, "film's_furthest_atom_from_its_first_place_Å": 0.76}}], "level_(+1/−1)_from_the_conduction_edge_eV": {"r²SCAN": 0.39, "HSE06": 0.16, "DD-PBE0": -0.41, "HISS": -0.22, "HSE06, relaxed": 0.13}, "that_level_with_each_form_at_−1_eV": {"searched as H⁻ on metal": {"r²SCAN": 0.39, "HSE06": 0.16, "DD-PBE0": -0.41, "HISS": -0.22, "HSE06, relaxed": 0.13}, "searched as a hydroxyl beside two trapped electrons": {"r²SCAN": 0.47, "HSE06": 0.26, "DD-PBE0": -0.24, "HISS": 0.03, "HSE06, relaxed": 0.23}}, "stable_charge_at_the_conduction_edge,_before_any_hop": {"r²SCAN": "+1", "HSE06": "+1", "DD-PBE0": "−1", "HISS": "−1", "HSE06, relaxed": "+1"}, "those_methods_agree_on_it": false, "notes": ["At charge +1, the film doesn't go back once the defect is undone, but in r²SCAN stays 0.37 eV over where it began.", "In the first form at −1, the film doesn't go back once the defect is undone, but in r²SCAN stays 0.79 eV over where it began."], "note_on_the_runs": "A run of rough relaxations has up to four, with the time of all and the steps of the longest.", "run_times": ["rough r²SCAN relaxations of a search, in our DFT code, 29 runs (168 to 169 atoms): 102 to 2,125 s each on 4 vCPUs (AMD EPYC, Intel Xeon).", "relaxations with a learned potential, and not DFT, 2 runs (169 atoms): 5 to 6 s each on one shared H100.", "rough r²SCAN relaxations of a search, in our DFT code, 17 runs (168 to 169 atoms): 100 to 818 s each on 8 vCPUs (AMD EPYC, AMD EPYC 9755).", "r²SCAN relaxation and single point, in our DFT code, 3 runs (168 to 169 atoms): 240 to 451 s each on 8 vCPUs (AMD EPYC 9755, Intel Xeon).", "single points in HSE06, DD-PBE0, HISS, with the search for lower states, in our DFT code, 4 runs (168 to 169 atoms): 39 to 42 s each on one H100.", "HSE06 relaxation and single point, in our DFT code, 4 runs (168 to 169 atoms): 20 to 28 s each on one H100.", "r²SCAN force constants by finite differences, in our DFT code, 3 runs (169 atoms): 398 to 907 s each on 8 vCPUs (AMD EPYC 9755).", "r²SCAN relaxation and single point, in our DFT code, 4 runs (168 to 169 atoms): 12 to 14 s each on one H100.", "the molecule H₂ in each method, in our DFT code (2 atoms): 56 s on one H200.", "rough r²SCAN relaxations of a search, in our DFT code, 10 runs (168 to 169 atoms): 10 to 44 s each on one H100.", "single points in r²SCAN, HSE06, DD-PBE0, HISS, with the search for lower states, in our DFT code (168 atoms): 124 s on one H100.", "single points in HSE06, with the search for lower states, in our DFT code (168 atoms): 38 s on one H100."]}